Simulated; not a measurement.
{"formula": "ZnCl2", "space_group": "I-42d", "property": "lattice thermal conductivity", "of": {"temperature_K": 600}, "method": {"name": "the phonons' Boltzmann equation with three-phonon, four-phonon and isotope scattering, and wave-like tunnelling between branches, on forces from r²SCAN+rVV10", "program": "The DFT code, phono3py 4.13 and FourPhonon 1.3, with our own scripts for the force constants", "known_error": "In our tests near 300 K, some in PBEsol, crystals that were too anharmonic for this method or had imaginary modes came out at 0.3 to 4 times the measured value."}, "notes": ["Wavevectors q are in the reciprocal axes of the conventional cell.", "The remaining notes are on the crystal's structure and ground state.", "The gap of a halide in r²SCAN+rVV10 is typically 25 to 35% too narrow, by our tests."], "caution": "Some of these results are doubtful; see the notes after them.", "values": {"conductivity_W_per_m_K": null}, "structure": {"cell": {"a": 5.287, "c": 10.303}, "sites": [["Zn", "4a", 0, 0, 0], ["Cl", "8d", 0.2503, 0.25, 0.125]], "relaxed_in": "r²SCAN+rVV10", "starting_structure": "a calculated one from the Materials Project"}, "ground_state": {"method": "r²SCAN+rVV10", "program": "dft", "energy_above_hull_meV_per_atom": 0, "magnetic_order": "none"}, "notes_on_the_results": {"notes": ["The conductivity isn't settled, since in displacements as large as thermal motion's at 600 K the cubic forces are 33.5% of the harmonic ones, and we trust force constants of the lattice at rest only up to 30%. Its phonons' widths are on average 7.9% of their frequencies. The fitted force constants give no imaginary phonon.", "The solution itself came to 0.62 W/(m K), as a mean over directions. That and the figures below may be far off, and count as no values. In our tests, crystals that were too anharmonic mostly came out at 0.4 to 0.9 times their measured conductivities, but CuI at 4 times. The force constants were fitted to the forces in 156 randomly displaced supercells, with Born charges found by perturbation theory with r²SCAN.", "By direction, the solution came to 0.51 W/(m K) in the plane of a and b, and 0.82 along c.", "The heat capacity is 1.69 MJ/(m³ K). In displacements as large as classical thermal motion's, the cubic forces are 33% of the harmonic ones. The strongest bonds set that figure, which says little of a loosely held atom. Over all the modes, most of which carry little heat, the phonons' widths are on average 7.9% of their frequencies, and would be 2.9% without four-phonon scattering. Four-phonon collisions make 30% of the scattering of those that carry the heat.", "Half of the heat is carried by phonons below 33 cm⁻¹, and nine tenths below 91, in a spectrum that reaches 327 and whose widest gap runs from 131 to 234. Half is carried by free paths of over 5.1 nm, in modes that hold 1.6% of the heat capacity. Half is carried by phonons that are faster than 1.7 km/s, and half by those that live longer than 2.5 ps. These medians follow whichever modes still carry the heat, so more scattering can raise them.", "By frequency, in steps of 20 cm⁻¹ from zero, the shares of the heat are 25, 37, 19, 7, 6 and 3%, with 3% above 120. By branch, counted from the lowest at each wavevector, the first 6 carry 32, 26, 26, 4, 1 and 2%, and the other 12 together 10%.", "These are the 8 modes with the largest shares of the heat on this mesh of 2,366 wavevectors, each with its number of equivalent wavevectors, its frequency, speed and lifetime, and their joint share: branch 3 at q = (1/13, 0, 0), ×4, 13 cm⁻¹, 2.7 km/s, 20 ps, 2.9%; branch 3 at q = (1/13, 0, 1/7), ×8, 23 cm⁻¹, 3.3 km/s, 5.6 ps, 2.2%; branch 3 at q = (0, 0, 1/7), ×2, 16 cm⁻¹, 3.3 km/s, 20 ps, 2.1%; branch 2 at q = (1/13, 0, 0), ×4, 10 cm⁻¹, 2.0 km/s, 22 ps, 1.9%; branch 1 at q = (1/13, 0, 1/7), ×8, 8 cm⁻¹, 1.2 km/s, 27 ps, 1.5%; branch 2 at q = (1/13, 0, 1/7), ×8, 14 cm⁻¹, 2.1 km/s, 9.6 ps, 1.4%; branch 3 at q = (1/13, 1/13, 0), ×4, 19 cm⁻¹, 2.7 km/s, 10 ps, 1.3%; branch 1 at q = (1/13, 0, 0), ×4, 7 cm⁻¹, 1.6 km/s, 25 ps, 1.3%. The modes nearest Γ also stand for the longer waves that the mesh misses, so their shares, and those of the lowest frequencies, depend on the mesh. The four-phonon rates are sampled at random, so the lifetime and share of a mode that is scattered mostly that way can be far off.", "It would be 45% higher without four-phonon scattering, the same with one isotope of each element, and the same by relaxation times, which treat every collision as resisting the flow. Tunnelling between modes gives 28% of it, or 0.18 W/(m K), which is left out of the shares of the heat above. Our own correction for the longest sound waves, which phono3py's mesh samples poorly, gives 6% of the conductivity. In grains of 100 nm, whose walls scatter every phonon, it is 0.57 W/(m K), or 92% as much. That includes 0.18 W/(m K) of tunnelling, which was calculated again with the walls' scattering added to the modes' widths. Of the heat in those grains, tunnelling aside, half is carried below 37 cm⁻¹ and nine tenths below 94, and the lowest three branches carry 82%. With tunnelling, the conductivity within such a grain is 0.48 W/(m K) along a, 0.48 along b and 0.76 along c. Tunnelling isn't calculated again for the mean values without four-phonon scattering and with one isotope of each element, but is held at 0.18 W/(m K).", "By the fitted force constants, the lowest optical mode at Γ is 81 cm⁻¹, with 85% of its kinetic energy on Cl and 15% on Zn; and the lowest mode of the waves that double the cell, at q = (1/2, 0, 1/2), is 38 cm⁻¹, with 58% of its kinetic energy on Zn and 42% on Cl. Under 40 cm⁻¹ the fit can be off by tens of cm⁻¹, and can hide a weak instability. A mode can be low because its atoms are heavy, so these shares needn't show which atom is held most loosely.", "At 600 K its phonons are strongly damped. Heat then also shifts their frequencies, which is left out, and can change the value by a third or more.", "A separate calculation of its harmonic spectrum, by frozen waves, found no imaginary mode at its own wavevectors."]}, "run_times": {"this_property": ["Drawing of randomly displaced supercells: 1 s on 4 vCPUs (AMD EPYC).", "r²SCAN+rVV10 single point, 158 runs: from 6 s (18 atoms, 4 k-points) to 23 s (30 atoms, 2×2×2 k-mesh) on 4 vCPUs (AMD EPYC), summing to 34 min.", "r²SCAN+rVV10 single point, 2 runs (30 atoms, 12 k-points): 10 s each on 16 vCPUs (AMD EPYC).", "r²SCAN DFPT permittivity and Born charges with their ground state (6 atoms, 75 k-points, further k-points of its own for the field's response): 12 s on 4 vCPUs (AMD EPYC).", "phono3py and FourPhonon, phonon Boltzmann transport with three-phonon scattering and randomly sampled four-phonon processes, after a fit of force constants to given forces (6 atoms, 2,366 three-phonon q-points): 3.5 min on 16 vCPUs (AMD EPYC).", "Together these used 3.3 vCPU-hours."]}}